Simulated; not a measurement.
{"formula": "YScZn", "space_group": "Pnma", "property": "electric field gradients and quadrupole couplings", "method": {"name": "r²SCAN", "program": "dft", "known_error": "In our tests on 74 crystals, 83 quadrupole couplings of various elements lay typically 10% from the measured ones, and within 25% four times in five, though small ones can be far off."}, "notes": ["The gradients are for atoms at rest. Vzz is the tensor's principal value of largest size. A coupling is the size of eQVzz/h, for the isotope's tabulated quadrupole moment Q (Stone, IAEA, INDC(NDS)-0833, 2021)."], "caution": "Some of these results are doubtful; see the notes after them.", "values": {"sites": {"Y": {"Vzz_1e21_V_per_m2": -0.8, "asymmetry": 0.91}, "Sc": {"Vzz_1e21_V_per_m2": -1.18, "asymmetry": 0.1, "Vzz_axis": "at 54° to its shortest bond (to Zn)", "isotope": "45Sc", "quadrupole_coupling_size_MHz": 6.28, "highest_NQR_line_MHz": 1.34}, "Zn": {"Vzz_1e21_V_per_m2": -2.12, "asymmetry": 0.91, "isotope": "67Zn", "quadrupole_coupling_size_MHz": 6.25, "highest_NQR_line_MHz": 1.68}}}, "structure": {"cell": {"a": 6.311, "b": 4.969, "c": 8.819}, "sites": [["Y", "4c", 0.1797, 0.25, 0.0796], ["Sc", "4c", 0.0131, 0.25, 0.6989], ["Zn", "4c", 0.2086, 0.25, 0.4065]], "relaxed_in": "r²SCAN", "starting_structure": "a calculated one from the Open Quantum Materials Database"}, "ground_state": {"method": "r²SCAN", "program": "dft", "energy_above_hull_meV_per_atom": 4, "magnetic_order": "none"}, "notes_on_the_results": {"notes": ["Among the atoms of Sc, Vzz lies along 2 different directions.", "At Y and Zn, a coarser mesh of k-points may change the gradient by up to a quarter, or by 0.04 × 10²¹ V/m² where it is small.", "Where the asymmetry is near 1, Vzz's sign and axis say little."]}, "run_times": {"this_property": ["r²SCAN single point with electric field gradients (12 atoms, 630 k-points): 13 s on 16 vCPUs (AMD EPYC).", "r²SCAN single point with electric field gradients (12 atoms, 300 k-points): 29 s on 4 vCPUs (AMD EPYC).", "Together these used 5.4 vCPU-minutes."]}}